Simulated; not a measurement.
{"formula": "ZnSb", "space_group": "Pbca", "property": "doping limits", "method": {"name": "r²SCAN supercells of the charged native defects, at one k-point, corrected for their size, and set against HSE06's band edges", "program": "VASP 6.6.1, with our DFT code for the band edges and the permittivity, and pydefect 0.10.1 for the correction", "known_error": "Where two crystals' limits differed by 0.75 eV or more, the one with the lower value had reached the higher measured carrier density in 26 of 26 p-type pairs, mostly against three oxides, and 36 of 47 n-type ones, and in wide gaps the limits can be too hopeful by 0.7 eV or more."}, "notes": ["A limit is the Fermi level at which the first of these native defects costs nothing, and says nothing of whether a dopant dissolves or is shallow."], "caution": "Some of these results are doubtful; see the notes after them.", "values": {"host_band_gap_eV": 0.62, "p_type_limit_above_valence_band_eV": -0.52, "n_type_limit_below_conduction_band_eV": 0.16, "growth_for_these_limits": "the best for each doping"}, "structure": {"cell": {"a": 6.218, "b": 7.732, "c": 8.136}, "sites": [["Zn", "8c", 0.0366, 0.1041, 0.1267], ["Sb", "8c", 0.1416, 0.5832, 0.8913]], "relaxed_in": "r²SCAN", "starting_structure": "a measured one from the Crystallography Open Database"}, "ground_state": {"method": "r²SCAN", "program": "our DFT code", "energy_above_hull_meV_per_atom": 1, "magnetic_order": "none"}, "notes_on_the_results": {"notes": ["The limits are from vacancies of Zn and Sb; the vacancy of a whole Sb₂ group; interstitial Zn and Sb; the antisites Zn on Sb and Sb on Zn. Net charges are in brackets, with any spin. The elements' usual charges are no guide here, so each is taken with its electrons paired at growing charges of both signs, up to one that is too great for it, and beyond 4 only as far as its ions' full charges lead. Unpaired electrons are tried where one of those states has a level for them. A listed state needn't be the defect's stable one anywhere in the gap, and at a high charge may include carriers that the host traps beside it. A defect that rebuilds its bonds in a way that wasn't calculated may cost less, which would make a limit too hopeful. No group was calculated as an interstitial. The supercell has 48 atoms, and its images lie 9.9 Å apart. There, at one mean-value k-point, away from Γ, VASP relaxed 80 defect structures with PBEsol, and then, with r²SCAN, each defect's best at each charge that it held. A relaxation stops, often at its first step in the second functional, once it is predicted to gain under 4 meV more in the first or 8 meV in the second, and that gain is counted. One that runs out of steps may have up to 50 meV left. The size correction (after Kumagai and Oba) uses a static permittivity of 24 to 30 by axis.", "Aligned by the mean electrostatic potential, HSE06's valence-band top lies 0.13 eV below r²SCAN's, and its conduction-band bottom 0.14 eV above r²SCAN's, whose gap is 0.35 eV with the supercell's settings. These values leave out spin–orbit coupling, which narrows the ground state's gap by 0.02 eV. The chemical potentials are bounded by the crystal's competing phases, calculated in our DFT code with r²SCAN at 0 K. Any lower form of its own formula is ignored.", "p-type limit: −0.52 eV, counted from the valence-band top into the gap, and so inside the band. Only with the Fermi level there would interstitial Zn (2+) cost nothing. This is in the growth that favours p-type doping most, with chemical potentials, counted from the elements at 0 K, of 0.00 eV for Zn and −0.15 eV for Sb, in equilibrium with elemental Zn and solid ZnSb₂ (structure by analogy).", "In that growth, with the Fermi level at the valence-band top, the formation energies, in the order in which the donors would pin it, are 1.05 eV for interstitial Zn (2+), 3.78 eV for the Sb₂ vacancy (4+), 3.20 eV for interstitial Sb (3+), 2.66 eV for the Sb₂ vacancy (2+), 1.51 eV for interstitial Zn (+, spin 1/2), 3.04 eV for interstitial Sb (2+, spin 1/2), 1.62 eV for Sb on Zn (+), 1.70 eV for the Sb vacancy (+), 1.86 eV for Zn on Sb (+), 2.89 eV for interstitial Sb (+) and 2.94 eV for the Sb₂ vacancy (+, spin 1/2). Where a defect costs more at a greater charge, by these energies it never takes that charge with the Fermi level in the gap. Interstitial Zn (2+) has 3 Zn at 2.57 to 2.70 Å and 4 Sb at 2.60 to 2.80 Å.", "n-type limit: 0.16 eV, counted from the conduction-band bottom into the gap. With the Fermi level there, the Zn vacancy (2−) costs nothing. By HSE06's edges that is too near the edge to tell whether n-type doping is hindered. This is in the same growth.", "In that growth, with the Fermi level at the conduction-band bottom, the formation energies, in the order in which the acceptors would pin it, are −0.33 eV for the Zn vacancy (2−), 0.11 eV for the Sb vacancy (3−), 0.44 eV for Zn on Sb (3−), 1.58 eV for interstitial Zn (4−), 1.50 eV for interstitial Zn (3−, spin 1/2), 1.38 eV for interstitial Zn (2−), 2.50 eV for interstitial Sb (3−), 1.06 eV for Zn on Sb (−), 2.73 eV for interstitial Sb (2−, spin 1/2), 1.43 eV for interstitial Zn (−, spin 1/2), 1.45 eV for Sb on Zn (−), 1.65 eV for the Sb vacancy (−) and 2.36 eV for interstitial Sb (−). Where a defect costs more at a greater charge, by these energies it never takes that charge with the Fermi level in the gap. For a lower form of the Sb vacancy (−), the Sb₂ vacancy (2−) and the Sb₂ vacancy (4−) there is only a rough estimate from PBEsol, by which each would pin the Fermi level later. Around the Zn vacancy (2−), its nearest Zn (at first 2.66 Å away) moves about 0.35 Å inwards, and its 4 nearest Sb (at first 2.66 to 2.85 Å away) move about 0.05 Å inwards.", "The Zn vacancy (2+), the Zn vacancy (+), the Sb vacancy (3+), the Sb vacancy (2+), the Sb₂ vacancy (6+), the Sb₂ vacancy (3+), the Sb₂ vacancy (5+), interstitial Zn (4+), interstitial Zn (3+), Zn on Sb (3+), Zn on Sb (2+), Sb on Zn (3+) and Sb on Zn (2+) are left out, since each doesn't hold that charge here, and takes electrons from the valence band or from distant atoms. The Zn vacancy (4−), the Zn vacancy (3−), Sb on Zn (3−) and Sb on Zn (2−) are left out, since each doesn't hold that charge here, and gives electrons to the conduction band or to distant atoms. Whether a defect holds a charge was tested only in PBEsol or r²SCAN, so a state that is left out might be held with the Fermi level between r²SCAN's band edge and HSE06's. The p-type limit lies beyond r²SCAN's own band edge, so such a state could pin the Fermi level sooner. A hole or an electron in a wide orbital that is made of a band's own states is taken to move with that band's edge from r²SCAN to HSE06. The formation energies above include that change, which is 0.13 eV for the Sb₂ vacancy (+, spin 1/2), 0.14 eV for interstitial Zn (+, spin 1/2), 0.25 eV for interstitial Sb (+), 0.25 eV for interstitial Sb (3+), 0.13 eV for interstitial Sb (2+, spin 1/2), 0.25 eV for Zn on Sb (+), 0.13 eV for interstitial Sb (2−, spin 1/2) and 0.25 eV for Zn on Sb (−).", "Another form of this crystal is 2 meV per atom lower, so this one may be unstable to a distortion that this supercell can't hold.", "The remaining notes are on the crystal's structure and ground state.", "In r²SCAN, a gap as narrow as this crystal's is often half the real one, or less."]}, "run_times": {"this_property": ["Our DFT code, r²SCAN single point (16 atoms, 24 k-points): 13 s on 4 vCPUs (AMD EPYC).", "Our DFT code, HSE06 single point with band energies (16 atoms, 54 k-points, bands at 8 k-points): 8.9 min on 16 vCPUs (AMD EPYC).", "Our DFT code, r²SCAN single point with band energies (16 atoms, 54 k-points, bands at 4 k-points): 18 s on 4 vCPUs (AMD EPYC).", "Our DFT code, r²SCAN DFPT Γ-point phonons, permittivity and Born charges with their ground state (16 atoms, 96 k-points, 8×8×8 k-mesh for the density and further k-points of its own for the field's response): 6.2 min on 16 vCPUs (AMD EPYC).", "pydefect, finite-size charge corrections, 104 runs: 2 to 3 s each on 4 vCPUs, summing to 3.7 min.", "Its runs, timed or not, include those on the perfect crystal, and any on an element, but not those behind its hull of competing phases."]}}